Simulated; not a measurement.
{"formula": "Sc4MgC2Te", "space_group": "P-6m2", "property": "orbital make-up of the electronic states", "method": {"name": "r²SCAN, with Löwdin's projections of the states", "program": "our DFT code", "known_error": "In our tests on 61 crystals, our DFT code and VASP agreed within 0.05 eV on a centre and 1 point on a share nine times in ten, but another choice of orbitals often changes a share by 10 to 60% of itself, and typically moves a centre by 0.1 eV, or by 0.3 for an early metal's d and 0.7 for a metal's p."}, "notes": ["Our DFT code projects the states on free atoms' orbitals, made orthogonal by Löwdin's method, and our own script averages over energy, so counts and shares are approximate.", "A shell's centre is the mean energy of the middle 80% of its filled states, over all its element's atoms, and its marks are the means around their 10% and 90% points. Its count includes its share of the bonds, so a formally empty shell has one too.", "Energies are from the Fermi level, and states are counted down to −17 eV. A shell may have gaps between its marks, so its centre is a mean and needn't be a level. Weight in a distant band can pull a mark far out, and the centre too.", "Densities of states are of both spins, and are converged to about 5%, except beside narrow peaks and in dips. Those at the Fermi level are averaged over about 0.1 eV, so beside a steep edge they take in its tail.", "The rest of the states lies in shells that aren't named, such as most elements' outer s, or in no orbital, as between the atoms. Most metals' empty p shells aren't projected on, so their neighbours' counts and shares take in part of that weight.", "The d shell of Sc is wide enough to take in part of the neighbours' states, so its weight in the filled states and at the Fermi level can be too high.", "These states are calculated without spin–orbit coupling, which would split Te 5p."], "caution": "The crystal's structure or ground state is in some doubt; see the notes after the results.", "structure": {"cell": {"a": 3.446, "c": 14.78}, "sites": [["Sc", "2g", 0, 0, 0.3515], ["Sc", "2h", "1/3", "2/3", 0.1896], ["Mg", "1a", 0, 0, 0], ["C", "2i", "2/3", "1/3", 0.2715], ["Te", "1d", "1/3", "2/3", 0.5]], "relaxed_in": "r²SCAN", "starting_structure": "a calculated one from the Open Quantum Materials Database"}, "values": {"filled_shells": {"Sc 3d": {"electrons_per_atom": 1.8, "centre_eV": null, "lower_mark_eV": null, "upper_mark_eV": -0.4}, "C 2p": {"electrons_per_atom": 3.6, "centre_eV": -2.3, "lower_mark_eV": -3.5, "upper_mark_eV": -1.6}, "Te 5s": {"electrons_per_atom": 1.7, "centre_eV": -12.14, "lower_mark_eV": -13.4, "upper_mark_eV": -9.2}, "Te 5p": {"electrons_per_atom": 4.6, "centre_eV": -3.75, "lower_mark_eV": null, "upper_mark_eV": -1.1}}, "states_at_the_fermi_level_per_eV_per_atom": 0.31, "mean_states_per_eV_per_atom_in_ranges_from_the_fermi_level": {"−1.5 to 0 eV": 0.32, "−0.3 to 0 eV": 0.31, "0 to 0.3 eV": 0.4, "0 to 1.5 eV": 0.47}, "shares_at_the_fermi_level_percent": {"Sc 3d": 73, "Te 5p": 11, "C 2p": 2, "the rest": 13}, "states_at_the_fermi_level_per_eV_per_atom_of_its_element": {"Sc 3d": 0.45, "C 2p": 0.028, "Te 5s": 0.003, "Te 5p": 0.27}}, "ground_state": {"method": "r²SCAN", "program": "our DFT code", "energy_above_hull_meV_per_atom": 47, "magnetic_order": "antiferromagnetic"}, "notes_on_the_results": {"notes": ["Part of Sc 3d lies far down, among the s bands, which pull its lower mark down to −7.4 eV, and can pull its centre too, which comes out at −2.34 eV, so neither is given as a value.", "Part of Te 5p lies far down, among the s bands, which pull its lower mark down to −5.8 eV, so that isn't given as a value.", "Within 1.5 eV of the Fermi level the density of states, per eV and atom and averaged over about 0.1 eV, is highest (0.82) at +0.45 eV. It stays above half of that from +0.18 to +0.93 eV. Within 1.5 eV of the Fermi level it is lowest (0.22) at −0.85 eV.", "The remaining notes are on the crystal's structure and ground state.", "Only some starts reach its moments, and DFT often gives such a metal moments that the real one lacks, so this one's may not be real."]}, "run_times": {"this_property": ["Our DFT code, r²SCAN single point with density of states (8 atoms, 432 k-points, 2,420-point k-mesh for the density of states, spin-polarised): 53 s on 16 vCPUs (AMD EPYC)."]}}